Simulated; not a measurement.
{"formula": "Na2Mg3SnAs4", "space_group": "Cm", "property": "refractive index and optical absorption", "method": {"name": "r²SCAN with spin–orbit coupling, by independent particles, with the shift that would give HSE06's gap without the coupling, and without excitons, local fields or phonons", "program": "dft"}, "notes": ["Optical spectrum by independent particles, in the DFT code with r²SCAN and spin–orbit coupling, on the structure that r²SCAN+rVV10 relaxed, without excitons, local fields or phonons. Each transition is smeared by 0.1 eV, which limits how well an onset is placed.", "The remaining notes are on the crystal's structure and ground state.", "The ground state's two gaps alone don't show whether spin–orbit coupling has inverted the bands."], "caution": "Some of these results are doubtful; see the notes after them.", "values": {"refractive_index_at_589_nm": null, "onset_of_direct_absorption_at_1_per_μm_eV": null}, "structure": {"cell": {"a": 16.443, "b": 4.339, "c": 7.544, "beta": 117.13}, "sites": [["Na", "2a", 0, 0, 0], ["Na", "2a", 0.4915, 0, 0.4863], ["Mg", "2a", 0.1606, 0, 0.8122], ["Mg", "2a", 0.2936, 0, 0.6114], ["Mg", "2a", 0.6608, 0, 0.3359], ["Sn", "2a", 0.8018, 0, 0.1446], ["As", "2a", 0.1118, 0, 0.44], ["As", "2a", 0.3585, 0, 0.0164], ["As", "2a", 0.6218, 0, 0.9543], ["As", "2a", 0.8609, 0, 0.5289]], "relaxed_in": "r²SCAN+rVV10", "starting_structure": "a calculated one, made by putting other elements into a structure from the Materials Project or the Crystallography Open Database and relaxing it with the learned potential PET-OMat"}, "ground_state": {"method": "r²SCAN+rVV10", "program": "dft", "energy_above_hull_meV_per_atom": 0, "magnetic_order": "none"}, "notes_on_the_results": {"notes": ["Since the unshifted direct gap with the coupling is so narrow, none of the figures in these notes is given as a value.", "Every transition is moved up by 0.21 eV, which without the coupling would make the least direct gap 0.32 eV, as in HSE06. The coupling narrows r²SCAN's least direct gap by 0.04 eV, to 0.07 eV, which the shift makes 0.28 eV. It narrows r²SCAN's band gap by 0.02 eV, and the same change turns the 0.28 eV in HSE06 into 0.26 eV.", "Averaged over polarisations, absorption reaches 1 per μm (10⁴ cm⁻¹) at 0.29 eV, which is 0.03 eV above the band gap of 0.26 eV, and 10 per μm at 2.79 eV. At 589 nm (2.10 eV) it is 8.7 per μm.", "The polarisations' onsets lie close together: their spread, from where one reaches 1 per μm to where all do, is 0.08 eV.", "Up to 7 eV, the mean ε₂, smoothed by 0.1 eV, has peaks of 3.5 at 0.5 eV and 15 at 4.7 eV.", "With the ions held, the mean permittivity is 11.28 in the static limit, for a long-wave index of 3.36 and a birefringence of 0.407. At 589 nm the mean refractive index is 3.10 (2.97 along b, 3.10 at 30° from a and 3.21 at 57° from c), with a birefringence of 0.240. That photon's energy lies above the direct gap, so the index there is the real part of a complex one, and can change fast with the wavelength. The mean index rises by 0.0528 from 656 to 486 nm, for an Abbe number of 39.7, which doesn't count, since the crystal absorbs at or near those wavelengths.", "Sunlight (AM1.5G) offers 69.0 mA/cm² above the band gap of 0.26 eV, of which a film 500 nm thick on a mirror, with no reflection at its front, absorbs 66.1. With only the radiative loss of a perfect absorber with that gap, the film's efficiency would be 3.4%.", "Without the coupling, by the same functional and shift, absorption would reach 1 per μm at 0.32 eV, which is 0.04 eV above its band gap of 0.28 eV; at 589 nm the absorption would be 9.1 per μm and the index 3.11; the film's efficiency would be 4.2%.", "The shift exceeds the unshifted direct gap with the coupling, so the strength of the absorption near the edge is uncertain. The coupling could be strong enough here to have inverted the bands, which this crystal's symmetry wouldn't show. If it has, this isn't an ordinary insulator's spectrum. With the coupling the unshifted direct gap is under 0.15 eV. In this sum one k-point at so narrow a gap stands for its whole cell of the mesh, or is missed, so the absorption near the edge and the permittivity can be out several times over.", "The remaining notes are on the crystal's structure and ground state.", "In r²SCAN+rVV10, a gap as narrow as this crystal's is often half the real one, or less."], "on_the_method": {"known_error": "Our tests don't cover a spectrum that fails its checks."}}, "run_times": {"this_property": ["r²SCAN single point, 2 runs (10 atoms): 18 s (48 k-points) and 39 s (160 k-points) on 4 vCPUs (Intel Xeon).", "r²SCAN single point with band energies (10 atoms, 96 k-points, bands at 157 k-points): 12 s on 16 vCPUs (Intel Xeon).", "r²SCAN single point with band energies, 2 runs (10 atoms, 96 k-points): 23 s (bands at 15 k-points) and 36 s (bands at 38 k-points) on 4 vCPUs (Intel Xeon).", "HSE06 single point with band energies, 3 runs (10 atoms, 72 k-points): from 35 s to 60 s (both of those: bands at 5 k-points) on 16 vCPUs (Intel Xeon), summing to 2.5 min.", "r²SCAN+SOC single point with band energies (10 atoms, 60 k-points, with a search for the band edges over many further k-points): 25 s on 16 vCPUs (Intel Xeon).", "r²SCAN+SOC ground state and band symmetries (10 atoms, 144 k-points): 1.9 min on 16 vCPUs (Intel Xeon).", "r²SCAN+SOC single point with independent-particle optics (10 atoms, 225 k-points, 1,800-point k-mesh for the optics, 212 bands): 16 min on 16 vCPUs (Intel Xeon).", "r²SCAN single point with independent-particle optics (10 atoms, 225 k-points, 1,800-point k-mesh for the optics, 106 bands): 85 s on 16 vCPUs (Intel Xeon).", "r²SCAN single point with independent-particle optics (10 atoms, 135 k-points, 106 bands, k·p interpolation between the k-points): 1.8 min on 4 vCPUs (Intel Xeon).", "Together these used 6.2 vCPU-hours."]}}